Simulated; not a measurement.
{"formula": "Ta2WFe", "space_group": "P4/mmm", "property": "electric field gradients and quadrupole couplings", "method": {"name": "r²SCAN", "program": "dft", "known_error": "In our tests on 74 crystals, none a known magnet or with a U, 83 quadrupole couplings lay typically 10% from the measured ones, but small ones can be far off, and in four salts with nearly degenerate d orbitals Fe's Mössbauer splittings were mostly 1.6 to 3 times too large."}, "notes": ["The gradients are for atoms at rest. Vzz is the tensor's principal value of largest size. A coupling is the size of eQVzz/h, for the isotope's tabulated quadrupole moment Q (Stone, IAEA, INDC(NDS)-0833, 2021).", "Spin–orbit coupling is left out, which can move the gradients at and beside Ta and W. In our tests it moved some heavy elements' by next to nothing, and Bi's in Bi₂Se₃ by over half.", "We haven't compared a gradient at W with measurement, so the known error doesn't cover it.", "The gradients are those of the magnetic state, whose order, uneven filling of the orbitals or slight distortion can give a site a gradient or an asymmetry that the structure's symmetry forbids. Where it makes a site's atoms differ, the largest is given. An NQR line leaves out the hyperfine field of that order, which would split it.", "The remaining notes are on the crystal's structure and ground state.", "r²SCAN puts the magnetic metals Cr, Fe and Co too low in energy beside many of their compounds, so one that has been made can seem unstable, most of all where that element is among its competing phases.", "r²SCAN can give a metal moments that are too large, or that the real one lacks, and can choose the wrong order."], "caution": "Some of these results are doubtful; see the notes after them.", "values": {"sites": {"Ta": {"Vzz_1e21_V_per_m2": 3.98, "asymmetry": 0.0, "Vzz_axis": "along c (towards a neighbouring Ta)", "isotope": "181Ta", "quadrupole_coupling_size_MHz": 305, "highest_NQR_line_MHz": 65.3}, "W": {"Vzz_1e21_V_per_m2": 10.1, "asymmetry": 0.0}, "Fe": {"Vzz_1e21_V_per_m2": -1.98, "asymmetry": 0.0}}}, "structure": {"cell": {"a": 3.178, "c": 6.228}, "sites": [["Ta", "2g", 0, 0, 0.2577], ["W", "1c", 0.5, 0.5, 0], ["Fe", "1d", 0.5, 0.5, 0.5]], "relaxed_in": "r²SCAN", "starting_structure": "a calculated one from the Alexandria database"}, "ground_state": {"method": "r²SCAN", "program": "dft", "energy_above_hull_meV_per_atom": 54, "magnetic_order": "ferromagnetic"}, "notes_on_the_results": {"notes": ["By Löwdin's projections, Ta's d orbitals hold 4.09 electrons, and dxy + dx²−y² − (dxz + dyz)/2 − dz² is +0.01, with z along the axis of Vzz. These counts move charge from anions to cations, so they compare only between sites with like neighbours, and to about 0.03 electron. A positive imbalance makes Vzz more positive, but uneven p orbitals, which aren't counted, often outweigh it.", "At W and Fe, a coarser mesh of k-points may change the gradient by up to a quarter, or by 0.04 × 10²¹ V/m² where it is small."]}, "run_times": {"this_property": ["r²SCAN single point with electric field gradients, 2 runs (4 atoms, spin-polarised): 37 s (5,832 k-points) and 1.7 min (15,552 k-points) on 16 vCPUs (AMD EPYC).", "r²SCAN single point (4 atoms, 3,388 k-points, spin-polarised): 81 s on 4 vCPUs (AMD EPYC).", "Together these used 42 vCPU-minutes."]}}